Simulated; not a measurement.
{"formula": "LiCaSbCl6", "space_group": "P-31c", "property": "electric field gradients and quadrupole couplings", "method": {"name": "r²SCAN+rVV10", "program": "dft", "known_error": "In our tests on 74 crystals, 83 quadrupole couplings of various elements lay typically 10% from the measured ones, and within 25% four times in five, though small ones can be far off."}, "notes": ["The gradients are for atoms at rest. Vzz is the tensor's principal value of largest size. A coupling is the size of eQVzz/h, for the isotope's tabulated quadrupole moment Q (Stone, IAEA, INDC(NDS)-0833, 2021).", "Spin–orbit coupling is left out, which can move the gradients at and beside Sb. In our tests it moved some heavy elements' by next to nothing, and Bi's in Bi₂Se₃ by over half.", "The remaining notes are on the crystal's structure and ground state.", "The gap of a halide in r²SCAN+rVV10 is typically 25 to 35% too narrow, by our tests.", "With spin–orbit coupling a gap in r²SCAN+rVV10 is usually too narrow, so it needn't be nearer the real one than the gap without."], "values": {"sites": {"Li": {"Vzz_1e21_V_per_m2": -0.023, "asymmetry": 0.0, "isotope": "7Li", "quadrupole_coupling_size_MHz": 0.022, "highest_NQR_line_MHz": 0.011}, "Ca": {"Vzz_1e21_V_per_m2": 0.48, "asymmetry": 0.0, "isotope": "43Ca", "quadrupole_coupling_size_MHz": 0.473, "highest_NQR_line_MHz": 0.101}, "Sb": {"Vzz_1e21_V_per_m2": -0.41, "asymmetry": 0.0, "isotope": "121Sb", "quadrupole_coupling_size_MHz": 5.37, "highest_NQR_line_MHz": 1.61}, "Cl": {"Vzz_1e21_V_per_m2": 11.9, "asymmetry": 0.4, "Vzz_axis": "towards a neighbouring Sb", "isotope": "35Cl", "quadrupole_coupling_size_MHz": 23.4, "highest_NQR_line_MHz": 12.0}}}, "structure": {"cell": {"a": 6.591, "c": 11.807}, "sites": [["Li", "2c", "1/3", "2/3", 0.25], ["Ca", "2d", "2/3", "1/3", 0.25], ["Sb", "2b", 0, 0, 0], ["Cl", "12i", 0.0193, 0.3463, 0.1249]], "relaxed_in": "r²SCAN+rVV10", "starting_structure": "a calculated one from the Alexandria database"}, "ground_state": {"method": "r²SCAN+rVV10", "program": "dft", "energy_above_hull_meV_per_atom": 55, "magnetic_order": "none"}, "notes_on_the_results": {"notes": ["By Löwdin's projections, Cl's p orbital along the axis of Vzz holds 1.70 electrons, and the two across it 1.91 each on average. These counts move charge from anions to cations, so they compare only between sites with like neighbours, and to about 0.03 electron. In our tests such counts followed large changes of a gradient, but not always those of about 10%."]}, "run_times": {"this_property": ["r²SCAN+rVV10 single point with electric field gradients (18 atoms, 144 k-points): 9 s on 16 vCPUs (Intel Xeon).", "r²SCAN+rVV10 single point (18 atoms, 144 k-points): 16 s on 16 vCPUs (Intel Xeon).", "Together these used 6.7 vCPU-minutes."]}}